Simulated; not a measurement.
{"formula": "LaTiTaO6", "space_group": "Pna2_1", "property": "large polarons", "method": {"name": "r²SCAN, by Fröhlich's model and Feynman's solution of it, from the band masses, the Born charges and the vibrations at Γ", "program": "dft", "known_error": "In our tests on six simple semiconductors and halides, the electrons' coupling lay within 20% of the value that follows from measurements in five (listed by Devreese, arXiv:cond-mat/0004497) and was half of it in CuCl (whose measured phonon we took from memory), and holes, edges of d or f bands and compounds of Pb, Bi or Po weren't tested."}, "notes": ["Spin–orbit coupling is left out. Where an edge is made of the levels of Ta, other than s levels, it can change that carrier's mass severalfold, and the other values change with the mass.", "Masses are in electron masses, at the polar phonons' energy from each band edge, and α is the Fröhlich coupling. The model leaves out short-range forces, which can trap a carrier whatever its α.", "Here k is in the reciprocal vectors of the cell that is given.", "The remaining notes are on the crystal's structure and ground state.", "In a wide-gap oxide of Ti, V, Nb, Ta, Mo or W, the gap in r²SCAN is typically 0 to 15% below the measured edge of absorption, by our tests."], "structure": {"cell": {"a": 10.974, "b": 5.46, "c": 7.556}, "sites": [["La", "4a", 0.0412, 0.0425, 0], ["Ti", "4a", 0.1424, 0.535, 0.256], ["Ta", "4a", 0.1456, 0.5374, 0.7448], ["O", "4a", 0.025, 0.2751, 0.2842], ["O", "4a", 0.0279, 0.2705, 0.7136], ["O", "4a", 0.1248, 0.6475, 0.4974], ["O", "4a", 0.1439, 0.4601, 0.0003], ["O", "4a", 0.2087, 0.8663, 0.1955], ["O", "4a", 0.2133, 0.8694, 0.8024]], "relaxed_in": "r²SCAN", "starting_structure": "a calculated one from the Materials Project"}, "values": {"electron_frohlich_coupling": 3.83, "electron_polaron_binding_meV": 306, "electron_polaron_mass_m_e": 7.0, "hole_frohlich_coupling": null, "hole_polaron_binding_meV": null, "hole_polaron_mass_m_e": null, "mean_longitudinal_polar_phonon_meV": 76}, "ground_state": {"method": "r²SCAN", "program": "dft", "energy_above_hull_meV_per_atom": 0, "magnetic_order": "none"}, "notes_on_the_results": {"notes": ["ε∞ is 5.21 and ε₀ is 72.3, and 1/ε∞ − 1/ε₀, as a mean over directions, is 0.175. The longitudinal polar modes that screen most lie between 38 and 104 meV.", "Electrons, at Γ: the conductivity mass is 2.3, and α uses ⟨√m⟩² = 2.6. Summed over the polar modes, α is 3.83, and with a mean phonon of 76 meV the length √(ħ/2mω) is 4.4 Å. The polaron is bound by 306 meV, and its mass is 7.0. With the band's anisotropy, the coupling adds to the polaron's mass, to first order, as α = 4.78 would in a round band. By direction and band, the masses run from about 1.1 to 13 or more, so one mass stands for them only roughly. So heavy a carrier, with so short a length, may really be a small polaron, which this model doesn't describe.", "Holes, at a point near k = (0, 0.15, 0): the conductivity mass is 3.8, and α uses ⟨√m⟩² = 2.8. Summed over the polar modes, α is 3.96, and with a mean phonon of 76 meV the length √(ħ/2mω) is 4.3 Å. The polaron is bound by 320 meV, and its mass is 10. With the band's anisotropy, the coupling adds to the polaron's mass, to first order, as α = 4.41 would in a round band. By direction and band, the masses run from about 1.3 to 4.4 or more, so one mass stands for them only roughly. So heavy a carrier, with so short a length, may really be a small polaron, which this model doesn't describe. Many carriers would lie further from the edge than the band was followed, so the conductivity mass and the polaron's mass are rough. The band is no ellipsoid, and by a rough estimate its warping could change the polaron's mass by a tenth to a fifth. None of these numbers for the holes counts as a value, since in r²SCAN another valley, or a flat stretch of the band, lies within 0.05 eV of their edge, and the model leaves that out.", "Each band within 0.12 eV of an edge is calculated out to 0.4 Å⁻¹ from it, and interpolated smoothly between the calculated directions. The conductivity mass is from the carriers' mean squared speed in those bands, by Boltzmann's weights. Their kT is set to two fifths of the phonons' energy, so that a parabolic band's current would be carried at that energy.", "For the coupling and the range of masses, a band is taken as a parabola in each direction, which understates α and the polaron's mass where it flattens further out. Where it doesn't reach the phonons' energy, the parabola is fitted where it comes nearest to that, and is rough. In the coupling, a split-off band counts by its Boltzmann factor at 300 K, or is left out if it's over 0.04 eV away and flat in some direction. A polaron's mass is the conductivity mass times the factor that Feynman's whole solution gives for the ellipsoid that best fits its band."]}, "run_times": {"this_property": ["r²SCAN DFPT Γ-point phonons, permittivity and Born charges with their ground state (36 atoms, 24 k-points, further k-points of its own for the field's response): 4.5 min on 16 vCPUs (Intel Xeon).", "r²SCAN DFPT Γ-point phonons with their ground state (36 atoms, 90 k-points): 14 min on 16 vCPUs (Intel Xeon).", "r²SCAN single point with band energies, 5 runs (36 atoms, 24 k-points): from 17 s (bands at 21 k-points) to 82 s (bands at 98 k-points) on 16 vCPUs (Intel Xeon), summing to 3.2 min.", "Together these used 5.7 vCPU-hours."]}}